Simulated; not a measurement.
{"formula": "Ca2Sb2O7", "space_group": "Imma", "property": "spin–orbit splittings at the band edges", "method": {"name": "r²SCAN with spin–orbit coupling", "program": "dft", "known_error": "In our tests on 11 semiconductors with no atom heavier than tellurium, r²SCAN's split-off energies were typically 5% under the measured ones (in Carrier and Wei, arXiv:cond-mat/0403409), while its gaps are usually too narrow, and its spin splittings have had only one test against measurement (Sakano et al., arXiv:1205.3005)."}, "notes": ["The bands, and so the gap, were made self-consistent with spin–orbit coupling, with no atom moved.", "The crystal has an inversion, which with time reversal keeps every level twofold, so no band's spins are split.", "Coordinates of k are in the reciprocal axes of the conventional cell.", "The remaining notes are on the crystal's structure and ground state.", "The gap in r²SCAN is typically 20 to 30% too narrow, by our tests."], "caution": "The crystal's structure or ground state is in some doubt; see the notes after the results.", "values": {"r²SCAN_gap_without_the_coupling_eV": 2.74, "r²SCAN_gap_with_the_coupling_eV": 2.74, "valence_top_at": "zone-boundary point k = (0.5, 0, 0.5)", "conduction_bottom_at": "Γ", "valence_spin_splitting_meV": 0, "valence_spin_splitting_coefficient_α_eV_Å": 0, "conduction_spin_splitting_meV": 0, "conduction_spin_splitting_coefficient_α_eV_Å": 0}, "measured": ["Measured: band gap 4.02 eV.", "Measured: optical gap 4.5 eV (from a Tauc plot, at an unstated temperature, by diffuse reflectance, on a powder)."], "structure": {"cell": {"a": 7.315, "b": 10.228, "c": 7.479}, "sites": [["Ca", "4a", 0, 0, 0], ["Ca", "4c", 0.25, 0.25, 0.25], ["Sb", "4b", 0, 0, 0.5], ["Sb", "4d", 0.25, 0.25, 0.75], ["O", "4e", 0, 0.25, 0.8472], ["O", "8h", 0, 0.0938, 0.2713], ["O", "16j", 0.2086, 0.1182, 0.5634]], "relaxed_in": "r²SCAN", "starting_structure": "a calculated one from the Materials Project"}, "ground_state": {"method": "r²SCAN", "program": "dft", "energy_above_hull_meV_per_atom": 0, "magnetic_order": "none"}, "notes_on_the_results": {"notes": ["Without the coupling, neither edge is a threefold level that lies clear of the other bands, so no split-off energy is given.", "The remaining notes are on the crystal's structure and ground state.", "Only estimates put some other structures of this formula higher, so one may still be lower. They rest partly on a stored DFT result in the DFT code's r²SCAN+rVV10, shifted by a fit to the scale of the DFT code's r²SCAN, and partly on structures that a learned potential relaxed, and DFT didn't."]}, "run_times": {"this_property": ["r²SCAN+SOC single point with band energies (22 atoms, 45 k-points, with a search for the band edges): 2.3 min on 16 vCPUs (AMD EPYC)."]}}